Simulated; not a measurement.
{"formula": "Cu2RhGe", "space_group": "Fmmm", "property": "plasma frequency and Fermi velocity", "method": {"name": "r²SCAN", "program": "The DFT code and BoltzTraP2 26.3.1", "known_error": "In our tests on 28 metals, its plasma frequencies missed the measured ones by 13% in the median and were mostly too high, most of all in the magnets Fe and FeSn, at 1.7 and 2.6 times the measured."}, "notes": ["BoltzTraP2 interpolated the bands from 343 irreducible k-points. The sums over the Fermi surface are at 300 K, without spin–orbit coupling. The plasma frequency is Drude's, unscreened. All electrons are taken to have one mean free path λ, which isn't calculated. Correlations that make electrons heavier are left out."], "structure": {"cell": {"a": 7.022, "b": 7.384, "c": 7.901}, "sites": [["Cu", "8f", 0.25, 0.25, 0.25], ["Cu", "8i", 0, 0, 0.2304], ["Rh", "8g", 0.2846, 0, 0], ["Ge", "8h", 0, 0.231, 0]], "relaxed_in": "r²SCAN", "starting_structure": "a calculated one from the Alexandria database"}, "values": {"plasma_frequency_eV": 4.66, "rms_fermi_velocity_1e5_m_per_s": 4.47, "resistivity_times_mean_free_path_1e-16_ohm_m2": 11.7, "lowest_plasma_frequency_eV": 3.59, "highest_plasma_frequency_eV": 5.4, "resistivity_times_mean_free_path_along_best_axis_1e-16_ohm_m2": 8.77, "resistivity_times_mean_free_path_along_worst_axis_1e-16_ohm_m2": 16.7}, "ground_state": {"method": "r²SCAN", "program": "dft", "energy_above_hull_meV_per_atom": 109, "magnetic_order": "none"}, "notes_on_the_results": {"notes": ["The plasma frequency is 5.40 eV along b, 4.80 along a and 3.59 along c, with a root mean square of 4.66. On their own k-mesh, these sums have 0.53 states per eV and atom at the Fermi level.", "The resistivity times λ is 8.77 × 10⁻¹⁶ Ω m² along b, 12.1 along a and 16.7 along c, with a harmonic mean of 11.7."]}, "run_times": {"this_property": ["r²SCAN single point with band energies (8 atoms, 432 k-points, bands at 125 k-points): 35 s on 4 vCPUs (Intel Xeon).", "r²SCAN single point with band energies, 2 runs (8 atoms, 432 k-points): 7 s (bands at 343 k-points) and 15 s (bands at 320 k-points) on 16 vCPUs.", "BoltzTraP2, band interpolation and Boltzmann transport, 2 runs (8 atoms, 5 bands): 9 s (125 irreducible k-points) and 11 s (343 irreducible k-points) on 4 vCPUs (AMD EPYC).", "Together these used 9.5 vCPU-minutes."]}}